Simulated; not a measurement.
{"formula": "NiTi3S6", "space_group": "R-3", "property": "vacancy", "of": {"defect": "Ti vacancy", "site": ["Ti", "3b", 0, 0, 0.5], "ends_as": "Ni on Ti's site, 4.4 Å from a vacancy of Ni", "charge": 0}, "method": {"name": "r²SCAN supercell, relaxed in a fixed cell", "program": "dft", "known_error": "In 25 pure metals the vacancy's energy was 0.3 eV from the measured one on average and up to 1.1 eV off; no alloy or metallic compound was checked, and of magnetic compounds only two oxides, whose O vacancies were 0.3 and 0.9 eV too high."}, "notes": ["It is in a ferrimagnetic supercell of 70 atoms that repeats every 10.7 Å.", "In the compound the chemical potential of Ti is at most its element's, and wherever it is lower, the vacancy costs less by as much.", "An element's sites are numbered in the order in which the structure lists them.", "The remaining notes are on the crystal's structure and ground state.", "Without a U, r²SCAN can turn an insulating sulfide or selenide with moments into a metal, as r²SCAN did GaV₄S₈ in our tests, though most such metals had no gap in HSE06 either.", "r²SCAN can give a metal moments that are too large, or that the real one lacks, and can choose the wrong order."], "structure": {"cell": {"a": 5.902, "c": 17.081}, "sites": [["Ni", "3a", 0, 0, 0], ["Ti", "3b", 0, 0, 0.5], ["Ti", "6c", 0, 0, 0.1715], ["S", "18f", 0.003, 0.3295, 0.0826]], "relaxed_in": "r²SCAN", "starting_structure": "a measured one from the Crystallography Open Database"}, "values": {"formation_energy_with_its_atom_put_in_its_element_eV": 3.9, "the_same_with_no_atom_moved_eV": 5.06, "element_as": "ω-Ti (space group P6/mmm, lower in r²SCAN than its usual form)", "change_of_net_moment_muB": -0.9}, "ground_state": {"method": "r²SCAN", "program": "dft", "energy_above_hull_meV_per_atom": 0, "magnetic_order": "ferrimagnetic"}, "notes_on_the_results": {"notes": ["Of the sites that DFT relaxed, the cheapest is Ti1.", "Relaxing moves the nearest atoms: 6 S by 0.02 Å inwards on average. One Ni atom moves into the empty site and leaves its own, so the defect is an antisite, 4.4 Å from a vacancy of Ni. The distances that shorten by 0.4 Å or more, to under 3.6 Å, are 1 Ni–S from 5.80 to 2.41 Å, 1 Ni–S from 4.73 to 2.41 Å, 1 Ni–S from 5.38 to 2.42 Å, 1 Ni–S from 6.75 to 2.42 Å, 1 Ni–S from 4.21 to 2.45 Å, 1 Ni–Ti from 4.39 to 3.27 Å and 4 more, which may include new bonds.", "A learned potential (PET-OMat) gave DFT its first guesses, and found no other low minimum by pushing the atoms around this vacancy. The potential also relaxed nearby atoms of other elements into the empty site. Only its lowest result was a further starting structure for DFT, with one Ni moved in from 4.4 Å away. That led to the lowest form. No run began with a new bond between the anions around the site that the Ni left, which might lower the form with the moved Ni. A form with the site still empty could persist behind a barrier, which wasn't calculated. Such a starting structure might lower another site too. Such a search can miss a still lower form. Also relaxed: Ti1 from its first guess, 0.62 eV higher (its largest move is Ti's 0.10 Å); Ti2, 0.73 eV higher (its largest move is Ni's 0.16 Å). Part of that comparison is only on the relaxation's coarser k-points."]}, "run_times": {"this_property": ["The learned potential PET-OMat, relaxations of a supercell with a vacancy (69 atoms, 2 defect positions): 25 s on 16 vCPUs (Intel Xeon).", "r²SCAN relaxation in a fixed cell, 2 runs (69 atoms, 3×3×3 k-mesh, spin-polarised, 5 steps): 47 to 92 s each on 16 vCPUs (AMD EPYC).", "r²SCAN single point, 4 runs (spin-polarised): from 16 s (10 atoms, 896 k-points) to 2.4 min (69 atoms, 128 k-points) on 16 vCPUs (AMD EPYC), summing to 5.0 min.", "r²SCAN single point (10 atoms, 189 k-points, spin-polarised): 17 s on 4 vCPUs (AMD EPYC).", "r²SCAN relaxation in a fixed cell, 3 runs (3×3×3 k-mesh, spin-polarised, 5 steps): from 3.0 min (69 atoms) to 13 min (70 atoms) on 16 vCPUs (Intel Xeon), summing to 25 min.", "r²SCAN single point, 2 runs (69 atoms, 3×3×3 k-mesh, spin-polarised): 2.4 to 4.3 min each on 16 vCPUs (Intel Xeon).", "r²SCAN single point (69 atoms, 128 k-points, spin-polarised): 16 min on 32 vCPUs (Intel Xeon).", "Together these used 19 vCPU-hours.", "Its runs, timed or not, include those on the perfect crystal, but not any shared ones behind its element's energy.", "Besides those, the learned potential PET-OMat, relaxations with an atom of another element moved into the empty site: 12 min on 16 vCPUs (AMD EPYC), for 64 vacancies at once."]}}